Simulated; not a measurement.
{"formula": "Ba2P2O7", "space_group": "P1", "property": "electric field gradients and quadrupole couplings", "method": {"name": "r²SCAN", "program": "dft", "known_error": "In our tests on 74 crystals, 83 quadrupole couplings of various elements lay typically 10% from the measured ones, and within 25% four times in five, though small ones can be far off."}, "notes": ["The gradients are for atoms at rest. Vzz is the tensor's principal value of largest size. A coupling is the size of eQVzz/h, for the isotope's tabulated quadrupole moment Q (Stone, IAEA, INDC(NDS)-0833, 2021). A site's number counts its element's sites in the structure's order.", "The remaining notes are on the crystal's structure and ground state.", "The gap in r²SCAN is typically 20 to 30% too narrow, by our tests."], "caution": "Some of these results are doubtful; see the notes after them.", "values": {"sites": {"Ba1": {"Vzz_1e21_V_per_m2": -6.57, "asymmetry": 0.52, "isotope": "137Ba", "quadrupole_coupling_size_MHz": 37.5, "highest_NQR_line_MHz": 19.6}, "Ba2": {"Vzz_1e21_V_per_m2": -3.33, "asymmetry": 0.98, "isotope": "137Ba", "quadrupole_coupling_size_MHz": 19.0, "highest_NQR_line_MHz": 10.9}, "P1": {"Vzz_1e21_V_per_m2": 7.45, "asymmetry": 0.16}, "P2": {"Vzz_1e21_V_per_m2": 7.74, "asymmetry": 0.17}, "O1": {"Vzz_1e21_V_per_m2": 7.97, "asymmetry": 0.14, "Vzz_axis": "towards a neighbouring P", "isotope": "17O", "quadrupole_coupling_size_MHz": 4.93, "highest_NQR_line_MHz": 1.47}, "O2": {"Vzz_1e21_V_per_m2": 8.07, "asymmetry": 0.28, "Vzz_axis": "towards a neighbouring P", "isotope": "17O", "quadrupole_coupling_size_MHz": 4.99, "highest_NQR_line_MHz": 1.48}, "O3": {"Vzz_1e21_V_per_m2": 7.99, "asymmetry": 0.06, "Vzz_axis": "towards a neighbouring P", "isotope": "17O", "quadrupole_coupling_size_MHz": 4.95, "highest_NQR_line_MHz": 1.48}, "O4": {"Vzz_1e21_V_per_m2": 14.9, "asymmetry": 0.12, "Vzz_axis": "towards a neighbouring P", "isotope": "17O", "quadrupole_coupling_size_MHz": 9.22, "highest_NQR_line_MHz": 2.76}, "O5": {"Vzz_1e21_V_per_m2": 8.14, "asymmetry": 0.11, "Vzz_axis": "towards a neighbouring P", "isotope": "17O", "quadrupole_coupling_size_MHz": 5.04, "highest_NQR_line_MHz": 1.51}, "O6": {"Vzz_1e21_V_per_m2": 8.3, "asymmetry": 0.27, "Vzz_axis": "towards a neighbouring P", "isotope": "17O", "quadrupole_coupling_size_MHz": 5.14, "highest_NQR_line_MHz": 1.52}, "O7": {"Vzz_1e21_V_per_m2": 8.18, "asymmetry": 0.13, "Vzz_axis": "towards a neighbouring P", "isotope": "17O", "quadrupole_coupling_size_MHz": 5.07, "highest_NQR_line_MHz": 1.51}}}, "structure": {"cell": {"a": 4.7, "b": 5.655, "c": 6.744, "alpha": 107.01, "beta": 101.47, "gamma": 88.69}, "sites": [["Ba", "1a", 0, 0, 0], ["Ba", "1a", 0.3112, 0.5883, 0.4224], ["P", "1a", 0.5888, 0.4824, 0.9283], ["P", "1a", 0.7268, 0.1093, 0.4977], ["O", "1a", 0.4238, 0.0293, 0.3662], ["O", "1a", 0.4167, 0.3156, 0.0035], ["O", "1a", 0.4263, 0.6891, 0.8565], ["O", "1a", 0.6922, 0.3106, 0.719], ["O", "1a", 0.8785, 0.8964, 0.5662], ["O", "1a", 0.8897, 0.2551, 0.3979], ["O", "1a", 0.8712, 0.5797, 0.0849]], "relaxed_in": "r²SCAN", "starting_structure": "a calculated one from the Open Quantum Materials Database"}, "ground_state": {"method": "r²SCAN", "program": "dft", "energy_above_hull_meV_per_atom": 66, "magnetic_order": "none"}, "notes_on_the_results": {"notes": ["By Löwdin's projections, O4's p orbital along the axis of Vzz holds 1.48 electrons, and the two across it 1.83 each on average; O6's p orbital along the axis of Vzz holds 1.55 electrons, and the two across it 1.76 each on average; O7's p orbital along the axis of Vzz holds 1.55 electrons, and the two across it 1.76 each on average. These counts move charge from anions to cations, so they compare only between sites with like neighbours, and to about 0.03 electron. In our tests such counts followed large changes of a gradient, but not always those of about 10%.", "Where the asymmetry is near 1, Vzz's sign and axis say little.", "The remaining notes are on the crystal's structure and ground state.", "The crystal lies 66 meV per atom above another structure of this formula, a measured one (COD 2228584) in space group Pnma."]}, "run_times": {"this_property": ["r²SCAN single point with electric field gradients (11 atoms, 240 k-points): 7 s on 16 vCPUs (AMD EPYC).", "r²SCAN single point (11 atoms, 240 k-points): 10 s on 16 vCPUs (AMD EPYC).", "Together these used 4.5 vCPU-minutes."]}}